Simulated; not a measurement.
{"formula": "MgZn2WN4", "space_group": "I-42m", "property": "spin–orbit splittings at the band edges", "method": {"name": "r²SCAN with spin–orbit coupling", "program": "dft", "known_error": "In our tests on 11 semiconductors with no atom heavier than tellurium, r²SCAN's split-off energies were typically 5% under the measured ones (in Carrier and Wei, arXiv:cond-mat/0403409), while its gaps are usually too narrow, and its spin splittings have had only one test against measurement (Sakano et al., arXiv:1205.3005)."}, "notes": ["The bands, and so the gap, were made self-consistent with spin–orbit coupling, with no atom moved.", "Coordinates of k are in the reciprocal axes of the conventional cell.", "The remaining notes are on the crystal's structure and ground state.", "The gap in r²SCAN is typically 20 to 30% too narrow, by our tests."], "structure": {"cell": {"a": 4.699, "c": 8.965}, "sites": [["Mg", "2a", 0, 0, 0], ["Zn", "4d", 0, 0.5, 0.25], ["W", "2b", 0, 0, 0.5], ["N", "8i", 0.2305, 0.2305, 0.3804]], "relaxed_in": "r²SCAN", "starting_structure": "a calculated one from the Alexandria database"}, "values": {"r²SCAN_gap_without_the_coupling_eV": 2.67, "r²SCAN_gap_with_the_coupling_eV": 2.6, "valence_top_at": "zone-boundary point k = (0, 0, 1)", "conduction_bottom_at": "zone-boundary point k = (0, 0, 1)", "valence_spin_splitting_meV": 0, "valence_spin_splitting_coefficient_α_eV_Å": "under 0.05", "conduction_spin_splitting_meV": 0, "conduction_spin_splitting_coefficient_α_eV_Å": "under 0.05"}, "ground_state": {"method": "r²SCAN", "program": "dft", "energy_above_hull_meV_per_atom": 10, "magnetic_order": "none"}, "notes_on_the_results": {"notes": ["Without the coupling, neither edge is a threefold level that lies clear of the other bands, so no split-off energy is given.", "Spins at the valence edge: the band's two branches lie within 1 meV of each other. Near the zone-boundary point k = (0, 0, 1) they have no splitting that is linear in k, or one with a coefficient under 0.05 eV Å. The fit gives about 0.013, which is too small to be resolved here.", "Spins at the conduction edge: the band's two branches lie within 1 meV of each other. Near the zone-boundary point k = (0, 0, 1) they have no splitting that is linear in k, or one with a coefficient under 0.05 eV Å. The fit gives about 0.020, which is too small to be resolved here."]}, "run_times": {"this_property": ["r²SCAN+SOC single point with band energies (8 atoms, 5×5×5 k-mesh, with a search for the band edges over many further k-points): 11 s on 16 vCPUs (AMD EPYC)."]}}